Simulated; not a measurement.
{"material": "amorphous SiO₂/largely crystalline HfO₂ with an oxide layer of 75% Mg and 25% Ba", "family": "dipole layers between amorphous silica and largely crystalline hafnia", "design": {"dopant": "Mg", "codopant": "Ba", "share": 25}, "added_cations_1e14_per_cm2": {"Ba": 1.81, "Mg": 5.44}, "method": "Learned potentials made this structure. NEP89 quenched the two films, and PET-MAD relaxed them, and then, with every mass set to 25 u, melted the middle of the stack at 5000 K, held it at 3200 K for 4.5 ps, cooled it to 1400 K in 9 ps and then to 100 K, and relaxed it. r²SCAN at 500 eV (PAW, Γ point, dipole correction) then relaxed it for up to 12 steps, towards 0.12 eV/Å. Atoms tagged 0 stayed where the potentials put them, and those tagged 2 moved as one body. The undoped stacks' and crystalline oxides' values were calculated beforehand in the DFT code, with the same PAW files. A threshold shift is the vacuum step of a blank, which is the same stack with a layer of HfO₂, less this stack's.", "check_against_measurements": "This method missed its check: for six elements, differences between mean shifts were 0.32 V off, where 0.25 was allowed and predicting no change gives 0.44. That supports a large change's direction, and not its size. The other quantities are unchecked. No measured shift was compared for Ba.", "limits": "There is no silicon channel, gate metal or fixed charge, and the layer was put at the interface by hand. The potentials have no explicit long-range electrostatics. PET-MAD's energies favour large dipoles more than r²SCAN's do, so it probably exaggerates differences between layers. The slab's free faces can set its gap. The melt's height is fixed by an assumed volume for each oxide, which the added thickness mostly repeats.", "note": "This is one small glass. Its step scatters from glass to glass by 0.6 to 1.2 V, depending on the layer, so only the mean of many is a prediction. A state's shares are as the DFT code divides it among the atoms, and another division would give other shares.", "zero_of_the_shifts": "The blank only adds HfO₂ to HfO₂, which should shift nothing, yet its vacuum step lies 0.26 ± 0.05 V from that of the stack with no layer, for an unknown cause. So the zero of these shifts is unsure by about that much, and those from the blank were mostly more negative than the measured ones.", "threshold_shift_of_all_cells_V": {"mean": -0.705, "standard_error": 0.079, "cells": 128, "mean_from_the_stack_with_no_layer": -0.441}, "r2SCAN": {"vacuum_step_hafnia_less_silica_eV": 0.047, "slab_gap_eV": 3.871, "highest_filled_state_shares": {"O": 0.95, "Si": 0.0, "Hf": 0.04, "Mg": 0.01, "Ba": 0.0}, "lowest_empty_state_shares": {"O": 0.66, "Si": 0.17, "Hf": 0.01, "Mg": 0.14, "Ba": 0.03}, "threshold_shift_V": -1.342, "largest_force_left_eV_per_angstrom": 0.092, "dopants": {"Ba": {"effective_coordination_number": 5.99, "oxygen_bond_angstrom": 2.745, "share_of_its_oxygens_on_Si": 0.85, "share_of_its_oxygens_on_Hf": 0.31}, "Mg": {"effective_coordination_number": 3.86, "oxygen_bond_angstrom": 1.974, "share_of_its_oxygens_on_Si": 0.64, "share_of_its_oxygens_on_Hf": 0.55}}, "Si_O_Si_bridges": 39, "oxygens_on_one_Si": 18, "O_O_bonds": 0}, "structure_from_the_learned_potentials": {"cell_angstrom": [10.5, 10.5, 29.0], "elements": "O O Si O O O O Si O O O Si O O O Si O Si Si O O O O O O O Si O Si Si O O O Si O O Si O Si O Si O O O O Si O O Si O Si O O O O Si O O Si O O Si Si O O Si Si O Si Si O O O O Hf O O O O O O O O O Hf Hf O Hf Hf O O Hf O Hf O O O Hf O Hf Hf O O O O O O Hf Hf O O O Hf Hf O O Hf O Hf O O Hf O O O Hf O O O O Hf Hf O Hf O O O Hf O O O O Hf Hf O O Mg Mg O Ba O O O Mg Mg O Mg Ba O Mg", "tags": "1000100110000110010010110010011010101111100110011111001110000100111100112212111222122212111221121121212122212211121212112222122111122211211121211111111111111111", "positions_angstrom": [[6.266, 9.163, 10.103], [10.329, 9.98, 5.665], [3.38, 1.358, 6.368], [6.757, 5.049, 8.562], [0.882, 9.568, 10.088], [6.169, 8.656, 5.865], [4.841, 9.188, 8.047], [0.062, 4.675, 15.956], [5.227, 7.983, 19.008], [3.032, 5.545, 5.44], [8.821, 7.913, 5.741], [7.364, 7.682, 6.409], [7.902, 3.769, 6.593], [7.813, 7.176, 10.522], [2.862, 2.349, 10.542], [0.332, 0.782, 6.484], [10.494, 8.426, 7.774], [3.948, 2.154, 9.441], [10.331, 9.633, 8.863], [9.469, 2.91, 8.59], [9.081, 4.916, 10.239], [4.723, 3.605, 9.19], [4.465, 6.141, 9.658], [5.044, 0.92, 9.83], [10.488, 4.592, 6.885], [1.016, 7.548, 5.475], [10.077, 3.69, 9.919], [3.54, 8.05, 6.103], [9.413, 3.357, 7.029], [5.092, 3.261, 14.128], [6.485, 4.769, 10.901], [0.295, 0.471, 8.087], [10.331, 2.742, 11.151], [10.304, 8.426, 6.143], [7.513, 5.091, 15.223], [1.853, 0.997, 6.048], [10.189, 7.85, 15.718], [6.079, 6.685, 13.672], [2.069, 8.914, 11.014], [3.105, 6.45, 16.112], [1.036, 9.9, 13.815], [9.912, 2.078, 6.161], [6.963, 6.157, 6.105], [4.776, 2.113, 13.032], [0.966, 4.64, 9.407], [3.625, 4.202, 6.206], [1.872, 6.428, 7.606], [8.763, 8.341, 16.316], [7.596, 8.417, 9.508], [3.584, 9.347, 10.423], [5.493, 4.963, 9.569], [9.951, 6.213, 15.746], [3.558, 1.579, 7.975], [3.666, 2.724, 5.517], [6.702, 9.025, 14.682], [4.862, 9.808, 9.536], [6.884, 2.244, 18.201], [4.324, 0.111, 5.901], [2.386, 6.914, 6.122], [5.187, 4.408, 6.574], [7.48, 7.823, 8.008], [7.058, 5.408, 13.754], [4.714, 9.126, 6.446], [2.556, 3.998, 7.43], [1.894, 7.353, 11.036], [7.917, 5.652, 11.041], [5.615, 7.792, 14.793], [0.094, 0.607, 13.368], [6.7, 4.818, 6.951], [1.29, 4.928, 7.842], [8.217, 5.62, 12.623], [8.826, 9.502, 9.494], [6.368, 5.713, 23.495], [1.118, 8.467, 21.735], [4.528, 3.37, 19.164], [1.109, 5.739, 21.544], [10.419, 9.663, 19.666], [1.986, 9.57, 12.502], [0.113, 7.138, 18.981], [4.622, 8.469, 21.723], [4.62, 0.494, 21.538], [6.368, 0.463, 23.491], [2.632, 6.806, 18.983], [2.865, 5.714, 23.489], [9.87, 9.587, 22.032], [8.116, 1.75, 23.128], [2.784, 9.696, 19.894], [8.117, 6.999, 23.125], [1.591, 8.53, 18.604], [9.743, 1.846, 19.412], [2.778, 4.088, 19.872], [4.618, 1.752, 23.122], [4.616, 3.217, 21.733], [4.704, 9.841, 19.021], [4.29, 4.677, 17.686], [9.868, 8.152, 23.56], [5.669, 2.918, 15.572], [7.88, 1.064, 19.384], [6.366, 8.154, 23.547], [2.894, 4.461, 15.96], [4.617, 7.004, 23.117], [5.292, 10.426, 17.04], [6.365, 2.904, 23.556], [6.243, 4.303, 19.924], [1.114, 3.214, 21.732], [9.865, 5.71, 23.495], [8.124, 8.464, 21.735], [1.115, 5.432, 19.285], [9.863, 4.334, 22.025], [9.864, 2.902, 23.553], [3.84, 4.275, 14.209], [7.816, 7.042, 18.639], [7.984, 5.312, 19.424], [2.864, 4.335, 22.025], [6.306, 4.031, 13.293], [2.871, 8.153, 23.546], [3.168, 0.643, 16.683], [9.871, 0.461, 23.504], [0.887, 0.908, 19.525], [1.207, 4.453, 14.83], [2.865, 2.903, 23.552], [2.871, 9.586, 22.021], [8.123, 0.488, 21.547], [4.619, 5.739, 21.54], [5.831, 7.18, 16.306], [1.116, 1.75, 23.124], [2.872, 0.462, 23.489], [2.859, 2.406, 16.045], [8.246, 10.16, 18.084], [6.408, 10.232, 19.959], [7.544, 3.113, 16.364], [6.368, 4.335, 22.027], [8.114, 3.21, 21.732], [1.114, 7.001, 23.124], [9.846, 4.602, 19.894], [7.47, 1.347, 11.926], [8.115, 5.738, 21.543], [4.303, 6.827, 17.732], [1.043, 4.702, 17.335], [3.334, 8.853, 17.407], [1.113, 0.492, 21.543], [0.917, 8.235, 16.685], [6.374, 9.586, 22.022], [7.202, 10.073, 16.347], [1.523, 0.28, 17.772], [2.145, 10.24, 15.001], [6.315, 2.787, 11.763], [2.62, 6.095, 9.951], [9.514, 3.486, 15.953], [5.622, 10.214, 12.677], [7.794, 4.662, 17.626], [7.82, 1.2, 15.632], [4.221, 8.419, 14.388], [7.724, 6.451, 16.673], [9.31, 1.349, 12.138], [0.228, 8.516, 14.299], [9.082, 8.451, 18.587], [1.995, 2.56, 12.895], [3.888, 1.532, 18.6], [2.669, 8.267, 15.528]]}, "structure_after_r2SCAN": {"cell_angstrom": [10.5, 10.5, 29.0], "elements": "O O Si O O O O Si O O O Si O O O Si O Si Si O O O O O O O Si O Si Si O O O Si O O Si O Si O Si O O O O Si O O Si O Si O O O O Si O O Si O O Si Si O O Si Si O Si Si O O O O Hf O O O O O O O O O Hf Hf O Hf Hf O O Hf O Hf O O O Hf O Hf Hf O O O O O O Hf Hf O O O Hf Hf O O Hf O Hf O O Hf O O O Hf O O O O Hf Hf O Hf O O O Hf O O O O Hf Hf O O Mg Mg O Ba O O O Mg Mg O Mg Ba O Mg", "tags": "1000100110000110010010110010011010101111100110011111001110000100111100112212111222122212111221121121212122212211121212112222122111122211211121211111111111111111", "positions_angstrom": [[6.271, 9.173, 10.103], [10.329, 9.98, 5.665], [3.38, 1.358, 6.368], [6.757, 5.049, 8.562], [0.875, 9.549, 10.092], [6.169, 8.656, 5.865], [4.841, 9.188, 8.047], [0.216, 4.921, 16.066], [5.36, 8.278, 19.08], [3.032, 5.545, 5.44], [8.821, 7.913, 5.741], [7.364, 7.682, 6.409], [7.902, 3.769, 6.593], [7.827, 7.198, 10.512], [2.926, 2.358, 10.605], [0.332, 0.782, 6.484], [10.494, 8.426, 7.774], [3.964, 2.149, 9.455], [10.331, 9.633, 8.863], [9.469, 2.91, 8.59], [9.08, 4.944, 10.208], [4.723, 3.605, 9.19], [4.47, 6.125, 9.67], [5.055, 0.91, 9.809], [10.488, 4.592, 6.885], [1.016, 7.548, 5.475], [10.078, 3.711, 9.916], [3.54, 8.05, 6.103], [9.413, 3.357, 7.029], [5.19, 3.492, 14.265], [6.512, 4.797, 10.92], [0.295, 0.471, 8.087], [10.376, 2.82, 11.176], [10.304, 8.426, 6.143], [7.692, 5.316, 15.28], [1.853, 0.997, 6.048], [10.32, 8.094, 15.811], [6.304, 6.949, 13.736], [2.074, 8.937, 11.04], [3.268, 6.698, 16.188], [1.167, 10.074, 13.852], [9.912, 2.078, 6.161], [6.963, 6.157, 6.105], [4.872, 2.304, 13.206], [0.969, 4.646, 9.406], [3.625, 4.202, 6.206], [1.872, 6.428, 7.606], [8.889, 8.589, 16.39], [7.597, 8.432, 9.502], [3.573, 9.355, 10.405], [5.508, 4.95, 9.586], [10.088, 6.456, 15.877], [3.558, 1.579, 7.975], [3.666, 2.724, 5.517], [6.826, 9.315, 14.743], [4.863, 9.805, 9.537], [7.082, 2.493, 18.303], [4.324, 0.111, 5.901], [2.386, 6.914, 6.122], [5.187, 4.408, 6.574], [7.48, 7.823, 8.008], [7.198, 5.609, 13.817], [4.714, 9.126, 6.446], [2.556, 3.998, 7.43], [1.909, 7.371, 11.092], [7.945, 5.686, 11.045], [5.799, 8.036, 14.868], [0.251, 0.799, 13.397], [6.7, 4.818, 6.951], [1.29, 4.928, 7.842], [8.307, 5.689, 12.612], [8.82, 9.518, 9.469], [6.508, 5.982, 23.6], [1.258, 8.736, 21.839], [4.657, 3.648, 19.283], [1.25, 6.008, 21.648], [10.572, 9.909, 19.756], [2.033, 9.638, 12.508], [0.256, 7.402, 19.053], [4.762, 8.738, 21.828], [4.761, 0.763, 21.642], [6.509, 0.732, 23.595], [2.778, 7.073, 19.054], [3.006, 5.983, 23.594], [10.011, 9.856, 22.137], [8.257, 2.019, 23.232], [2.915, 9.97, 19.982], [8.257, 7.268, 23.23], [1.734, 8.79, 18.676], [9.91, 2.087, 19.545], [2.912, 4.368, 19.973], [4.758, 2.021, 23.226], [4.757, 3.486, 21.837], [4.849, 10.137, 19.117], [4.427, 4.938, 17.793], [10.008, 8.42, 23.664], [5.816, 3.211, 15.703], [8.051, 1.297, 19.483], [6.506, 8.423, 23.651], [3.044, 4.717, 16.071], [4.758, 7.273, 23.221], [5.445, 10.698, 17.122], [6.506, 3.173, 23.661], [6.378, 4.562, 20.016], [1.254, 3.484, 21.836], [10.005, 5.979, 23.6], [8.264, 8.733, 21.839], [1.257, 5.704, 19.398], [10.004, 4.602, 22.13], [10.005, 3.171, 23.657], [3.955, 4.526, 14.298], [7.941, 7.287, 18.735], [8.122, 5.564, 19.523], [3.005, 4.604, 22.13], [6.377, 4.259, 13.39], [3.012, 8.422, 23.651], [3.313, 0.9, 16.772], [10.012, 0.73, 23.608], [1.05, 1.139, 19.623], [1.353, 4.722, 14.929], [3.006, 3.172, 23.656], [3.011, 9.855, 22.126], [8.264, 0.757, 21.652], [4.759, 6.008, 21.644], [6.002, 7.425, 16.377], [1.256, 2.019, 23.228], [3.013, 0.731, 23.593], [3.024, 2.638, 16.06], [8.388, 10.399, 18.173], [6.543, 10.512, 20.056], [7.711, 3.364, 16.47], [6.508, 4.604, 22.131], [8.255, 3.479, 21.837], [1.255, 7.27, 23.228], [9.993, 4.878, 19.997], [7.528, 1.467, 12.028], [8.256, 6.007, 21.648], [4.449, 7.106, 17.822], [1.207, 4.957, 17.436], [3.478, 9.119, 17.473], [1.254, 0.761, 21.648], [1.061, 8.502, 16.748], [6.515, 9.855, 22.126], [7.358, 10.336, 16.427], [1.671, 0.545, 17.843], [2.297, 10.445, 15.004], [6.407, 2.938, 11.939], [2.634, 6.079, 10.037], [9.689, 3.714, 16.063], [5.612, 10.362, 12.7], [7.99, 4.914, 17.718], [7.98, 1.461, 15.718], [4.381, 8.609, 14.447], [7.9, 6.69, 16.758], [9.376, 1.5, 12.247], [0.318, 8.732, 14.368], [9.206, 8.698, 18.722], [2.087, 2.781, 13.028], [4.014, 1.813, 18.676], [2.832, 8.509, 15.605]]}, "run_times": ["melt and quench of 2 cells with the learned potential PET-MAD, 64 runs (160 atoms): 1,922 to 4,741 s each on 4 vCPUs (AMD EPYC, Intel Xeon).", "r²SCAN relaxation, 128 runs (160 atoms): 96 to 1,049 s each on 16 vCPUs (AMD EPYC, Intel Xeon).", "HSE06 single point, 4 runs (160 atoms): 416 to 700 s each on 16 vCPUs (AMD EPYC, Intel Xeon)."]}